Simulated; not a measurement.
{"material": "amorphous In₅₂Ga₄₈ oxide", "nominal_atomic_percent": {"Ga": 19.2, "In": 20.8, "O": 60.0}, "how_its_cells_were_made": "The learned potential PET-MAD-S 1.6 cooled 6 melts of about 100 atoms (starting temperature 3100 to 3500 K) at 68 to 78 K/ps, with its pressure corrected to DFT's, to 45% of their starting temperature, and then to 300 K in a few ps. VASP, in r²SCAN+rVV10 without spin, then relaxed each glass's atoms and volume at 0 K. Springs kept the hot anions from pairing. So fast a quench leaves more disorder than a real glass has, and the composition may really crystallise or unmix.", "cells": 5, "density": {"method": "The volume that VASP's r²SCAN+rVV10 gave after the learned potential's quench.", "known_error": "It was 4% from the measured density (root mean square) in 45 oxide glasses and dense films.", "g_per_cm3": 6.18}, "thermal_conductivity": {"method": "Calculated by the harmonic theory of Allen and Feldman, in r²SCAN+rVV10 without spin, by our plane-wave PAW DFT code. That relaxed each cell's atoms again at its volume, to 0.003 eV/Å, and found its force constants by perturbation theory, at 500 eV and Γ. They were interpolated to 4×4×4 wavevectors, with the long-ranged forces of the Born charges. A mode's diffusivity sums its couplings to the others by the heat flux, and we gave that sum's delta function a Gaussian's standard deviation of 0.98 to 1.1 meV, which is four spacings of the lower half of the modes. The modes have Bose–Einstein statistics, and the structure is frozen at every temperature. Anharmonicity, the long free paths of sound waves, any electrons' heat and a film's interfaces are left out.", "known_error": "It usually reads low, and it failed its check on films. For about 55 bulk oxide glasses at room temperature, it gave a median 0.8 of the measured value, and 0.65 to 1.1 for eight in ten. About a quarter of those were measured as diffusivities, which we multiplied by our own heat capacities. For 19 oxide and nitride films the median was 0.8 too, but that range was 0.5 to 1.6, and it predicted the changes between one laboratory's films no better than assuming none. In–Zn and In–Ga–Zn oxides read 0.45 to 0.75, and no oxide of Hf or Zr could be checked. Other temperatures are nearly unchecked, and the cold values can be much lower still, as Si₃N₄'s was at 100 K.", "numerical_tests": "In tests on three to fourteen oxide cells each, other k-points, a higher cutoff or HSE06 moved the value at 300 K by under 2%. Twice the atoms moved Al₂O₃'s by 2%, and SiO₂'s by −1 ± 8%. VASP's force constants, with our own sum, agreed within 3% in two cells.", "cautions": ["Some of these results are doubtful; see the notes after them."], "at_300_k_w_per_m_k": 0.791, "its_standard_error_over_the_cells": 0.02, "by_cell_at_300_k_w_per_m_k": {"1": 0.744, "2": 0.756, "3": 0.814, "4": 0.838, "5": 0.802}, "thermal_diffusivity_at_300_k_mm2_per_s": 0.312, "by_temperature_w_per_m_k": {"100 K": 0.445, "150 K": 0.585, "200 K": 0.68, "250 K": 0.745, "300 K": 0.791, "400 K": 0.846, "500 K": 0.877, "600 K": 0.895}, "notes_on_the_results": {"cautions": ["In cell 3, some interpolated modes away from Γ are imaginary, and are left out."]}}, "minimum_thermal_conductivity": {"method": "Cahill and Pohl's formula, for comparison, with the speeds of sound from Voigt's averages of VASP's r²SCAN+rVV10 elastic constants. For those a learned potential proposed how the ions follow a strain.", "known_error": "For about 75 oxides and nitrides, the value at 300 K was a median 1.0 times the measured one, and 0.7 to 1.6 for eight in ten. Such cells' Young's moduli average about a fifth under the measured ones, so the speeds are probably a tenth low.", "longitudinal_and_transverse_speeds_km_per_s": [5.05, 2.63], "at_300_k_w_per_m_k": 0.95, "at_high_temperature_w_per_m_k": 1.1}, "thermodynamics": {"method": "Our harmonic sums over the same r²SCAN+rVV10 modes of our DFT code, at constant volume.", "known_error": "They weren't checked against measurements. They leave out anharmonicity, expansion, the glass transition and the configurational entropy.", "heat_capacity_j_per_g_k": {"100 K": 0.179, "150 K": 0.262, "200 K": 0.327, "250 K": 0.375, "300 K": 0.41, "400 K": 0.454, "500 K": 0.479, "600 K": 0.494}, "vibrational_entropy_at_300_k_j_per_k_and_mole_of_atoms": 20.9, "zero_point_energy_mev_per_atom": 65.2}, "vibrations": {"method": "Our sums over the same harmonic r²SCAN+rVV10 modes and Allen–Feldman diffusivities of our DFT code, with the cells pooled. A participation ratio is 1 where all atoms share a mode's energy equally.", "known_error": "They weren't checked against measurements. In four cells of various glasses, VASP's wavenumbers agreed within about 5 cm⁻¹ (root mean square). So small a cell describes the lowest band poorly, and overstates a localised mode's participation ratio.", "columns": ["per cent of the modes", "their mean diffusivity in mm²/s", "per cent of the conductivity at 300 K", "their mean participation ratio at Γ", "per cent of the infrared intensity at Γ, by the Born charges of every cell"], "by_wavenumber_per_cm": {"0 to 50": [1.8, 0.882, 6.5, 0.18, 0.3], "50 to 100": [8.2, 0.497, 16.6, 0.28, 1.2], "100 to 150": [11.3, 0.418, 19.0, 0.32, 2.1], "150 to 200": [9.9, 0.374, 14.5, 0.38, 3.9], "200 to 250": [9.1, 0.299, 10.3, 0.4, 5.7], "250 to 300": [7.7, 0.22, 6.1, 0.38, 6.0], "300 to 350": [6.8, 0.197, 4.6, 0.32, 8.1], "350 to 400": [5.9, 0.217, 4.1, 0.27, 11.8], "400 to 450": [5.6, 0.232, 3.9, 0.24, 15.1], "450 to 500": [5.9, 0.232, 3.8, 0.24, 13.2], "500 to 550": [6.1, 0.23, 3.6, 0.25, 12.1], "550 to 600": [5.7, 0.221, 2.9, 0.23, 6.7], "600 to 650": [5.2, 0.192, 2.1, 0.2, 5.0], "650 to 700": [4.9, 0.144, 1.3, 0.15, 3.8], "700 to 750": [3.6, 0.094, 0.6, 0.1, 2.6], "750 to 800": [2.0, 0.045, 0.1, 0.05, 1.8], "800 to 850": [0.4, 0.017, 0.0, 0.02, 0.3]}}, "dielectric_response": {"method": "Perturbation theory in r²SCAN+rVV10 by our DFT code, on a shifted 2×2×2 mesh, with the ions' part from the harmonic modes at Γ. One soft mode can dominate that part in a cell, so these are medians over every cell.", "known_error": "These weren't themselves checked against measurements. In 356 oxide cells both constants were a median 2% above those of a method in VASP, whose static constant erred by about 25% against measured oxides. That one was 1.6 to 1.8 times too high for five of nine films with much La or Zr, and only 0.4 to 0.6 of the four highest measured constants, those of Nb₂O₅, SrTa₂O₆, LaLuO₃ and a bismuth borate.", "electronic_dielectric_constant": 4.08, "static_dielectric_constant": 14.6, "mean_born_charges_e": {"Ga": 2.98, "In": 3.26, "O": -2.08}}, "notes_on_the_results": {"remarks": ["One melt gave no relaxation. The relaxation stalled."]}, "run_times": ["r²SCAN+rVV10 relaxation, perturbation theory with a field and Allen–Feldman sums in our DFT code, 5 runs (100 atoms): 556 to 732 s each on 16 vCPUs (AMD EPYC)."]}